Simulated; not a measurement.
{"material": "Hf0.5Zr0.5O2 with Cd on 6.25% of the cation sites and compensating vacancies on 3.12% of the O sites, stress-free", "series": ["Hf0.5Zr0.5O2 with 2 X on cation sites and 2 anion vacancies, in a cell of 32 formula units, stress-free: the element X changes", "Hf0.5Zr0.5O2 with n Cd on cation sites and n anion vacancies, in a cell of 32 formula units, stress-free: the number n changes", "Fluorite oxides with 2 Cd on cation sites and 2 anion vacancies, in a cell of 32 formula units, stress-free: the host changes"], "method": "Plane-wave PAW DFT in our DFT code, with static nuclei, in a neutral periodic cell of 32 formula units, Hf15Zr15Cd2O62. Structures were searched with the learned potential PET-MAD, which also proposed the steps, and relaxed on r²SCAN+rVV10's forces at the k-point (¼, ¼, ¼). Values in r²SCAN, PBEsol and LDA are each relaxed again in that functional, on its own lattice, and HSE06's are single points on the r²SCAN+rVV10 structures. Energies, gaps and charges are taken on four k-points that include Γ, after a search for lower electronic states, which also tries spin in the main method, and in the others if the gap is narrow. A gap is between the last filled and the first empty level there, a defect's included. The smooth cutoff is centred at 570 eV, or 510 eV in HSE06. The cell's edges are free and its angles held. The polar phase's long axis is a, its polar and spacer layers alternate along b, and its polar axis is c. Space groups are those of the pure oxides. The starting state was tested for a plateau by relaxing its atoms further, towards 0.001 eV/Å, and then its cell if they moved, and any fall of over 0.5 meV per formula unit was kept. The reversed states and any minimum on a route weren't tested so. The cations are in one fixed quasi-random arrangement. Coordinations are Hoppe's effective ones, with their weighted bond lengths. The dopants' and vacancies' sites aren't searched again in the reversed state, so it can differ in energy. Uniform reversal is a climbing elastic band on which the rows of anions along c are held in step, as is the ions' net shift along a and b. The atoms are otherwise free. A barrier is its top over the starting state. That top wasn't tested for a second unstable direction, so a lower way may lie beside it. The polarisation is half the charge that a reversal moves along c, by Berry phases. Those phases, and the images' and the reversed state's energies, are at (¼, ¼, ¼). The steepest slope is the field along c at which the band's own path would run downhill throughout. Nothing is relaxed in a field, so it only estimates the intrinsic coercive field. Real films switch by nuclei and moving walls, at lower fields. The free path holds no atoms, and its barrier depends on the cell's size. It was searched with PET-MAD, on which its way between the saddles rests. The other methods have only the saddle that is highest in the main one.", "known_errors": ["The checks against measurements give mean differences, for r²SCAN+rVV10 unless another method is named. Our marks were set beforehand. A value's is in brackets, and changes between compositions or stresses have to be within 50% of their size, with 80% going the right way.", "The polarisation by the tetragonal route, against spontaneous ones inferred from Y-doped HfO2 films: 12% off on 3 values (mark 20%). This met our marks.", "That polarisation, against √3 times the remanent one of (111) HfO2 films with Ce, Y or Zr: 2.1 times as large on 5 values (mark 20%); the changes are 46% off; 2 of 2 go the right way. This missed our marks. A remanent value counts only the part of a film that is polar and switches.", "The steepest slope of a uniform reversal's energy against its polarisation, on the route where it's least, against the coercive fields along c of (111) HfO2 films with Ce, Y or Zr: 7.7 times as large on 5 values (mark 50%). This missed our marks. Films switch by nuclei and moving walls.", "Barriers have no measured values. Other dopants weren't checked, nor the effects of vacancies or strain.", "VASP's r²SCAN+rVV10 differs by 4% on 22 barriers (of 74 meV per formula unit on average).", "In undoped crystals, on 24 barriers (of 106 meV per formula unit on average), the differences from the RPA are 5% for r²SCAN+rVV10, 7% for r²SCAN, 5% for PBEsol, 9% for LDA and 12% for HSE06.", "The free path is searched twice, the second time harder, and the lower sound one is kept. ", "Our DFT code warns that the Berry phases' mesh is coarse, but 2×2×4 k-points changed 15 polarisations by 0.3% at most.", "Another quasi-random arrangement of the dopants changed 48 uniform barriers by 11% on average, and 37 meV per formula unit at most."], "starting_state": {"r²SCAN+rVV10": {"a_b_c_A": [5.25, 5.039, 5.101], "volume_per_cation_site_A3": 33.74, "by_element": {"Cd": {"coordination": 5.5, "bond_A": 2.277, "bader_charge_e": 1.32}, "Hf": {"coordination": 6.6, "bond_A": 2.125, "bader_charge_e": 2.72}, "Zr": {"coordination": 6.5, "bond_A": 2.14, "bader_charge_e": 2.69}, "O": {"coordination": 3.4, "bond_A": 2.135, "bader_charge_e": -1.35}}, "mean_anion_shifts_from_fluorite_A": {"tetragonal_along_a": 0.336, "polar_along_c": 0.272, "antipolar_along_c": 0.271}}, "gap_eV": {"r²SCAN+rVV10": 3.56, "HSE06": 4.64}}, "uniform_reversal": {"by the tetragonal structure": {"motion": "The threefold oxygens go back through their fluorite sites, and the same layers end polar.", "barrier_meV_per_formula_unit": {"r²SCAN+rVV10": 47.1, "r²SCAN": 46.7, "PBEsol": 44.5, "LDA": 40.9, "HSE06": 43.7}, "polarisation_uC_per_cm2": {"r²SCAN+rVV10": 45.3, "r²SCAN": 44.0, "PBEsol": 46.1, "LDA": 47.8}, "steepest_slope_as_a_field_there_and_back_MV_per_cm": {"r²SCAN+rVV10": [10.4, 5.6], "r²SCAN": [10.4, 5.4], "PBEsol": [10.7, 6.0], "LDA": [9.2, 5.1]}, "reversed_state's_energy_meV_per_formula_unit": {"r²SCAN+rVV10": 31.4, "r²SCAN": 29.5, "PBEsol": 27.5, "LDA": 27.9}, "r²SCAN+rVV10": {"band": "It began as a straight one by the undistorted tetragonal structure, since a band by way of the relaxed tetragonal minimum was higher.", "anions'_mean_travel_against_the_cations_A": 0.502, "effective_charge_of_an_anion_over_that_travel_e": -1.96, "images": {"charge_switched_uC_per_cm2": [0.0, 5.7, 11.5, 17.7, 24.6, 31.2, 42.1, 53.1, 62.2, 69.7, 78.0, 84.7, 90.6], "energy_meV_per_formula_unit": [0.0, 5.3, 17.2, 29.5, 37.0, 38.5, 36.4, 38.8, 44.8, 47.1, 43.1, 35.6, 31.4], "largest_force_left_eV_per_A": 0.04}}, "top": {"r²SCAN+rVV10": {"a_b_c_A": [5.223, 5.079, 5.089], "volume_per_cation_site_A3": 33.75, "by_element": {"Cd": {"coordination": 5.9, "bond_A": 2.268, "bader_charge_e": 1.35}, "Hf": {"coordination": 6.3, "bond_A": 2.122, "bader_charge_e": 2.73}, "Zr": {"coordination": 6.4, "bond_A": 2.141, "bader_charge_e": 2.69}, "O": {"coordination": 3.3, "bond_A": 2.137, "bader_charge_e": -1.35}}, "mean_anion_shifts_from_fluorite_A": {"tetragonal_along_a": 0.28, "polar_along_c": -0.107, "antipolar_along_c": -0.1}}, "gap_eV": {"r²SCAN+rVV10": 3.86, "HSE06": 4.96}}}, "with the layers changing roles": {"motion": "The spacer layers turn polar as the polar ones turn into spacers. Halfway is the Pbcn structure, or the tetragonal one where the antipolar shift vanishes.", "barrier_meV_per_formula_unit": {"r²SCAN+rVV10": 61.1, "r²SCAN": 59.4, "PBEsol": 58.9, "HSE06": 57.1}, "polarisation_uC_per_cm2": {"r²SCAN+rVV10": 48.6, "r²SCAN": 46.6, "PBEsol": 49.1, "LDA": 51.2}, "steepest_slope_as_a_field_there_and_back_MV_per_cm": {"r²SCAN": [10.4, 5.6], "LDA": [9.4, 5.3]}, "reversed_state's_energy_meV_per_formula_unit": {"r²SCAN+rVV10": 39.9, "r²SCAN": 38.9, "PBEsol": 40.3, "LDA": 43.0}, "no_field": "In r²SCAN+rVV10 and PBEsol the band takes another way, or is too irregular for one.", "antipolar_shift_near_halfway_A": {"r²SCAN+rVV10": 0.04, "r²SCAN": 0.03, "PBEsol": 0.03, "LDA": 0.03}, "r²SCAN+rVV10": {"anions'_mean_travel_against_the_cations_A": 0.536, "effective_charge_of_an_anion_over_that_travel_e": -1.97, "images": {"charge_switched_uC_per_cm2": [0.0, 0.5, 0.7, -1.5, 0.3, 1.2, 0.4, 1.9, 4.8, 8.7, 15.9, 25.6, 37.1, 49.3, 60.5, 70.9, 80.2, 88.9, 97.1], "energy_meV_per_formula_unit": [0.0, 0.1, 0.4, 1.0, 0.2, 0.5, 0.1, 0.8, 4.2, 11.3, 26.5, 37.7, 38.7, 43.3, 55.8, 61.1, 56.9, 46.6, 39.9], "largest_force_left_eV_per_A": 0.06}}, "top": {"r²SCAN+rVV10": {"a_b_c_A": [5.219, 5.091, 5.092], "volume_per_cation_site_A3": 33.83, "by_element": {"Cd": {"coordination": 5.9, "bond_A": 2.288, "bader_charge_e": 1.34}, "Hf": {"coordination": 6.2, "bond_A": 2.115, "bader_charge_e": 2.73}, "Zr": {"coordination": 6.4, "bond_A": 2.142, "bader_charge_e": 2.69}, "O": {"coordination": 3.3, "bond_A": 2.136, "bader_charge_e": -1.35}}, "mean_anion_shifts_from_fluorite_A": {"tetragonal_along_a": 0.289, "polar_along_c": -0.113, "antipolar_along_c": 0.135}}, "gap_eV": {"r²SCAN+rVV10": 3.8, "HSE06": 4.88}}}, "across the cation planes": {"motion": "The threefold oxygens go on through a plane of cations, by the Pbcm structure. That moves charge the opposite way to the other two routes.", "barrier_meV_per_formula_unit": {"r²SCAN+rVV10": 142.8, "r²SCAN": 152.1, "PBEsol": 143.4, "LDA": 141.3, "HSE06": 167.8}, "polarisation_uC_per_cm2": {"r²SCAN+rVV10": 63.0, "r²SCAN": 63.9, "PBEsol": 62.8, "LDA": 63.0}, "steepest_slope_as_a_field_there_and_back_MV_per_cm": {"r²SCAN+rVV10": [17.4, 17.3], "r²SCAN": [18.1, 18.3], "PBEsol": [17.6, 17.6], "LDA": [18.5, 18.6]}, "reversed_state's_energy_meV_per_formula_unit": {"r²SCAN+rVV10": 1.5, "r²SCAN": 1.5, "PBEsol": 1.2, "LDA": 1.3}, "r²SCAN+rVV10": {"anions'_mean_travel_against_the_cations_A": 0.685, "effective_charge_of_an_anion_over_that_travel_e": -2.0, "images": {"charge_switched_uC_per_cm2": [0.0, 7.2, 17.2, 29.5, 45.0, 63.3, 80.1, 95.3, 108.2, 118.4, 125.9], "energy_meV_per_formula_unit": [0.0, 7.4, 35.6, 80.2, 123.5, 142.8, 126.9, 86.1, 39.6, 10.0, 1.5], "largest_force_left_eV_per_A": 0.05}}, "top": {"r²SCAN+rVV10": {"a_b_c_A": [5.282, 4.995, 5.02], "volume_per_cation_site_A3": 33.12, "by_element": {"Cd": {"coordination": 4.6, "bond_A": 2.226, "bader_charge_e": 1.31}, "Hf": {"coordination": 6.1, "bond_A": 2.11, "bader_charge_e": 2.71}, "Zr": {"coordination": 6.1, "bond_A": 2.124, "bader_charge_e": 2.67}, "O": {"coordination": 3.1, "bond_A": 2.11, "bader_charge_e": -1.34}}, "mean_anion_shifts_from_fluorite_A": {"tetragonal_along_a": 0.341, "polar_along_c": 0.607, "antipolar_along_c": 0.607}}, "gap_eV": {"r²SCAN+rVV10": 3.39, "HSE06": 4.4}}}}, "easiest_uniform_route": {"r²SCAN+rVV10": "by the tetragonal structure", "r²SCAN": "by the tetragonal structure", "PBEsol": "by the tetragonal structure", "LDA": "by the tetragonal structure", "HSE06": "by the tetragonal structure"}, "lowest_free_path_found": {"search": "PET-MAD relaxed 14 paths, towards 3 reversed states. The one that was kept, by its r²SCAN+rVV10 top, began as the route across the cation planes, taken by single rows of oxygen. It has 6 high summits in PET-MAD, of which r²SCAN+rVV10 refined 1.", "barrier_meV_per_formula_unit": {"r²SCAN+rVV10": 29.5, "r²SCAN": 32.9, "PBEsol": 30.4, "LDA": 30.1, "HSE06": 37.6}, "PET-MAD": {"deepest_well_on_the_way_under_both_polar_states_meV_per_formula_unit": 17}, "r²SCAN+rVV10": {"barrier_eV_per_cell": 0.94, "barrier_over_the_lowest_uniform_one": 0.63, "rows_of_oxygen_at_the_top": {"under a fifth of the way": 0, "on their way": 2, "over four fifths of the way": 6}}, "top": {"r²SCAN+rVV10": {"a_b_c_A": [5.244, 5.015, 5.096], "volume_per_cation_site_A3": 33.5, "by_element": {"Cd": {"coordination": 5.3, "bond_A": 2.273, "bader_charge_e": 1.33}, "Hf": {"coordination": 6.5, "bond_A": 2.117, "bader_charge_e": 2.72}, "Zr": {"coordination": 6.6, "bond_A": 2.146, "bader_charge_e": 2.68}, "O": {"coordination": 3.3, "bond_A": 2.132, "bader_charge_e": -1.35}}, "mean_anion_shifts_from_fluorite_A": {"tetragonal_along_a": 0.307, "polar_along_c": 0.827, "antipolar_along_c": 0.823}}, "gap_eV": {"r²SCAN+rVV10": 3.62, "HSE06": 4.7}}}, "changes": {"from": "Hf0.5Zr0.5O2, stress-free", "the barrier to uniform reversal by the tetragonal structure, in meV per formula unit": {"r²SCAN+rVV10": -15.1, "r²SCAN": -14.4, "PBEsol": -14.7, "LDA": -16.0, "HSE06": -15.7, "methods_agree_on_the_sign": "yes"}, "the barrier to uniform reversal with the layers changing roles, in meV per formula unit": "Not compared, as the two cases' bands pass by different structures halfway.", "the barrier to uniform reversal across the cation planes, in meV per formula unit": {"r²SCAN+rVV10": -5.4, "r²SCAN": -9.7, "PBEsol": -9.0, "LDA": -7.0, "HSE06": -13.7, "methods_agree_on_the_sign": "yes"}, "the barrier on the lowest free path found, in meV per formula unit": {"r²SCAN+rVV10": -27.3, "r²SCAN": -28.5, "PBEsol": -25.9, "LDA": -25.8, "methods_agree_on_the_sign": "yes"}, "the polarisation that reverses by the tetragonal structure, in μC/cm²": {"r²SCAN+rVV10": -8.5, "r²SCAN": -8.0, "PBEsol": -8.4, "LDA": -8.9, "methods_agree_on_the_sign": "yes"}, "the polarisation that reverses across the cation planes, in μC/cm²": {"r²SCAN+rVV10": -4.3, "r²SCAN": -4.6, "PBEsol": -4.2, "LDA": -3.7, "methods_agree_on_the_sign": "yes"}}, "r²SCAN+rVV10_structure_at_the_top_by_the_tetragonal_structure": {"cell_A": [[10.445, 0.0, 0.0], [0.0, 10.158, 0.0], [0.0, 0.0, 10.178]], "fractional_positions": {"Cd": "0.9871 0.0069 0.0293; 0.2543 0.5040 0.2761", "Hf": "0.9940 0.0071 0.5320; 0.0037 0.2511 0.7796; 0.9969 0.4918 0.5128; 0.0129 0.7488 0.2785; 0.2375 0.2491 0.5280; 0.2454 0.7431 0.5231; 0.5066 0.2437 0.2812; 0.5008 0.2591 0.7730; 0.5050 0.5193 0.0164; 0.4898 0.5053 0.5180; 0.5097 0.7423 0.2789; 0.7448 0.0206 0.7644; 0.7328 0.2477 0.0279; 0.7437 0.2537 0.5218; 0.7387 0.7527 0.0320", "Zr": "0.0117 0.2427 0.2758; 0.9893 0.5115 0.0320; 0.0212 0.7333 0.7616; 0.2535 0.0027 0.2738; 0.2567 0.9983 0.7720; 0.2287 0.2334 0.0132; 0.2628 0.5056 0.7834; 0.2362 0.7478 0.0315; 0.4884 0.0107 0.0271; 0.4885 0.0085 0.5233; 0.5126 0.7562 0.7659; 0.7590 0.0092 0.2758; 0.7560 0.5071 0.2773; 0.7636 0.5131 0.7740; 0.7575 0.7542 0.5246", "O": "0.1417 0.1249 0.1570; 0.1048 0.1121 0.4013; 0.1424 0.1154 0.6482; 0.1055 0.1198 0.8963; 0.0928 0.3637 0.1244; 0.1448 0.3630 0.3941; 0.0828 0.3577 0.6309; 0.1605 0.3572 0.8714; 0.1331 0.6203 0.1446; 0.1029 0.6267 0.4086; 0.1524 0.6172 0.6514; 0.1121 0.6099 0.8960; 0.0963 0.8624 0.1406; 0.1699 0.8598 0.3802; 0.0984 0.8628 0.6257; 0.1527 0.8580 0.8757; 0.3855 0.1568 0.1428; 0.3533 0.1378 0.3992; 0.3924 0.1336 0.6498; 0.3504 0.1300 0.8936; 0.4098 0.3878 0.3752; 0.3393 0.3847 0.6345; 0.4022 0.3863 0.9010; 0.3945 0.6275 0.1437; 0.3704 0.6489 0.4045; 0.4028 0.6278 0.6525; 0.3624 0.6390 0.8983; 0.3344 0.9018 0.1173; 0.4208 0.9014 0.3657; 0.3490 0.8814 0.6279; 0.4207 0.8957 0.8717; 0.6337 0.1158 0.1495; 0.6089 0.1147 0.3999; 0.6383 0.1361 0.6483; 0.5970 0.1310 0.8973; 0.5644 0.3624 0.1268; 0.6591 0.3569 0.3732; 0.5867 0.3735 0.6294; 0.6570 0.3765 0.8804; 0.6411 0.6182 0.1488; 0.6108 0.6117 0.3987; 0.6551 0.6342 0.6490; 0.6137 0.6314 0.8966; 0.5784 0.8564 0.1215; 0.6674 0.8539 0.3726; 0.6036 0.8825 0.6317; 0.6841 0.8758 0.8819; 0.8739 0.1581 0.1562; 0.8574 0.1296 0.4058; 0.8911 0.1359 0.6484; 0.8453 0.1390 0.8921; 0.8234 0.4071 0.1124; 0.9023 0.3853 0.3728; 0.8348 0.3929 0.6249; 0.9148 0.4039 0.8716; 0.8890 0.6441 0.1514; 0.8574 0.6305 0.3991; 0.9054 0.6268 0.6416; 0.8652 0.6624 0.8938; 0.8315 0.8970 0.1240; 0.9123 0.8859 0.3883; 0.8555 0.8853 0.6555"}}, "run_times": ["tighter r²SCAN+rVV10 relaxations of the phases in our DFT code, 13 runs (94 atoms): 56 to 361 s each on 8 vCPUs (AMD EPYC, Intel Xeon).", "one route's r²SCAN+rVV10 relaxations and elastic bands in our DFT code, with starts and steps from PET-MAD, 4 runs (94 atoms): 842 to 2,375 s each on 8 vCPUs (AMD EPYC, Intel Xeon).", "a search for paths with PET-MAD, and its r²SCAN+rVV10 saddles in our DFT code, 2 runs (94 atoms): 767 to 1,098 s each on 16 vCPUs (AMD EPYC).", "r²SCAN+rVV10 single points in our DFT code, with a search for lower electronic states and Bader charges (94 atoms): 653 s on 16 vCPUs (AMD EPYC).", "the phases, bands and saddle relaxed again in r²SCAN, in our DFT code, with steps from PET-MAD (94 atoms): 1,882 s on 8 vCPUs (AMD EPYC).", "tighter r²SCAN relaxations of the phases in our DFT code (94 atoms): 330 s on 8 vCPUs (Intel Xeon).", "r²SCAN single points in our DFT code, with a search for lower electronic states (94 atoms): 370 s on 16 vCPUs (AMD EPYC).", "the phases, bands and saddle relaxed again in PBEsol, in our DFT code, with steps from PET-MAD (94 atoms): 870 s on 8 vCPUs (AMD EPYC).", "tighter PBEsol relaxations of the phases in our DFT code (94 atoms): 147 s on 8 vCPUs (AMD EPYC).", "PBEsol single points in our DFT code, with a search for lower electronic states (94 atoms): 93 s on 16 vCPUs (AMD EPYC).", "the phases, bands and saddle relaxed again in LDA, in our DFT code, with steps from PET-MAD (94 atoms): 1,057 s on 8 vCPUs (AMD EPYC).", "tighter LDA relaxations of the phases in our DFT code (94 atoms): 246 s on 8 vCPUs (AMD EPYC).", "LDA single points in our DFT code, with a search for lower electronic states (94 atoms): 66 s on 16 vCPUs (AMD EPYC).", "HSE06 single points in our DFT code, with a search for lower electronic states (94 atoms): 63 s on one H200.", "r²SCAN+rVV10 single points in our DFT code, with a search for lower electronic states and Berry phases (94 atoms): 1,336 s on 16 vCPUs (AMD EPYC).", "r²SCAN single points in our DFT code, with a search for lower electronic states and Berry phases (94 atoms): 930 s on 16 vCPUs (AMD EPYC).", "PBEsol single points in our DFT code, with a search for lower electronic states and Berry phases (94 atoms): 396 s on 16 vCPUs (AMD EPYC).", "LDA single points in our DFT code, with a search for lower electronic states and Berry phases (94 atoms): 236 s on 16 vCPUs (AMD EPYC).", "r²SCAN+rVV10 single points in our DFT code, with a search for lower electronic states, 2 runs (94 atoms): 118 to 153 s each on 16 vCPUs (AMD EPYC)."]}